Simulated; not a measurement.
{"formula": "FeNi2Rh9", "space_group": "P4/mmm", "property": "relaxed structure and formation energy", "method": {"name": "r²SCAN", "program": "dft", "known_error": "On magnetic metals in our tests, it missed measured formation enthalpies by 0.08 eV per atom and volumes by 2% on average. Its competing phases and elements may have used any of our builds. Put on one zero, their energies agreed within 0.13 meV per atom in nine of ten, but about one magnetic run in fifty ended in another state."}, "notes": ["A learned potential took the relaxation's first steps, and DFT finished it. No distortion of lower symmetry was looked for, except any that an order of spins or orbitals brings, so the crystal may be unstable against one.", "The hull is built from a list of measured and predicted phases of these elements, in the same method. Most of those were relaxed by a learned potential and then loosely by DFT, which in a few left the potential's cell as it was.", "In our tests the cohesive energies of 22 transition metals missed by 0.4 eV per atom on average, and a compound carries its elements' errors in proportion.", "The states at the Fermi level are averaged over about 0.1 eV.", "A label such as Rh1 counts that element's sites, in the structure's order.", "The formation energy is relative to ferromagnetic bcc Fe, ferromagnetic fcc Ni and fcc Rh.", "Our list of phases has no other structure of this formula, so none was compared.", "r²SCAN puts the magnetic metals Cr, Fe and Co too low in energy beside many of their compounds, so one that has been made can seem unstable, most of all where that element is among its competing phases. In our tests, the formation energies of CoSb, Co₂P, Zr₂Co, HfCo₂, FeGe, FeSi and Cr₃Si lay about 0.1 to 0.2 eV per atom above measured ones, but those of Pt's alloys with Cr or Fe (CrPt₃, FePt, FePt₃ and Fe₃Pt) lay about as far below.", "r²SCAN can give a metal moments that are too large, or that the real one lacks, and can choose the wrong order."], "values": {"formation_energy_eV_per_atom": -0.016, "energy_above_hull_meV_per_atom": 29, "cohesive_energy_eV_per_atom": 5.26, "band_gap_eV": 0.0, "states_at_fermi_level_per_eV_per_atom": 0.94, "unenhanced_sommerfeld_coefficient_mJ_per_K2_per_mol_of_atoms": 2.21, "density_g_per_cm3": 11.47, "volume_Å3_per_atom": 13.26, "magnetic_order": "ferromagnetic", "kind_of_order_is_decided_in_this_method": true, "net_moment_μB_per_formula_unit": 9.41, "dimensions_of_bonding": 3, "is_polar": false, "nearest_neighbours_Å": {"Ni–Rh": 2.63, "Rh–Rh": 2.64, "Fe–Rh": 2.66}, "neighbours": {"Fe": "12 Rh (4 at 2.66 and 8 at 2.67 Å) [cuboctahedron]", "Ni": "12 Rh (4 at 2.63 and 8 at 2.66 Å) [cuboctahedron]", "Rh1": "4 Fe at 2.66 Å and 8 Rh at 2.67 Å [cuboctahedron]", "Rh2": "4 Ni at 2.63 Å and 8 Rh (4 at 2.65 and 4 at 2.66 Å) [cuboctahedron]", "Rh3": "8 Rh (4 at 2.64 and 4 at 2.65 Å) and 4 Ni at 2.66 Å [cuboctahedron]", "Rh4": "8 Rh (2 at 2.64, 4 at 2.66 and 2 at 2.67 Å), 2 Ni at 2.66 Å and 2 Fe at 2.67 Å [cuboctahedron]"}, "shortest_distances_of_other_pairs_Å": {"Ni–Ni": 3.69, "Fe–Fe": 3.76, "Fe–Ni": 3.79}, "lowest_mixture_of_other_formulas": [{"formula": "Rh", "share_of_atoms": 0.667}, {"formula": "FeNi2Rh", "space_group": "P4/mmm", "share_of_atoms": 0.333, "formation_energy_eV_per_atom": -0.135, "structure_is_from": "Alexandria"}], "energy_above_that_mixture_meV_per_atom": 29}, "structure": {"cell": {"a": 3.758, "c": 11.264}, "sites": [["Fe", "1a", 0, 0, 0], ["Ni", "2g", 0, 0, 0.3361], ["Rh", "1c", 0.5, 0.5, 0], ["Rh", "2e", 0, 0.5, 0.5], ["Rh", "2h", 0.5, 0.5, 0.3336], ["Rh", "4i", 0, 0.5, 0.1685]], "relaxed_in": "r²SCAN", "before_relaxation": {"source": "a calculated one from the Alexandria database", "space_group": "P4/mmm", "cell": {"a": 3.801, "c": 11.382}, "sites": [["Fe", "1a", 0, 0, 0], ["Ni", "2g", 0, 0, 0.3361], ["Rh", "1c", 0.5, 0.5, 0], ["Rh", "2e", 0, 0.5, 0.5], ["Rh", "2h", 0.5, 0.5, 0.3334], ["Rh", "4i", 0, 0.5, 0.1676]]}}, "run_times": {"relaxation_and_ground_state": ["The learned potential PET-OMat, first guess at the structure, which DFT may not use (12 atoms): 7 s on 4 vCPUs (Intel Xeon).", "r²SCAN single point, 7 runs (12 atoms): from 11 s (196 k-points, light settings) to 31 s (64 k-points, spin-polarised) on 4 vCPUs (Intel Xeon), summing to 2.5 min.", "r²SCAN single point, 7 runs (spin-polarised): from 13 s (24 atoms, 100 k-points, light settings) to 74 s (48 atoms, 98 k-points, light settings) on 16 vCPUs (Intel Xeon), summing to 4.0 min.", "r²SCAN relaxation, 3 runs (spin-polarised): from 21 s (12 atoms, 256 k-points, 6 steps) to 41 s (24 atoms, 128 k-points, 4 steps) on 16 vCPUs (Intel Xeon), summing to 94 s.", "r²SCAN single point (24 atoms, 128 k-points, spin-polarised, light settings): 53 s on 16 vCPUs (Intel Xeon).", "r²SCAN single point with band energies (12 atoms, 588 k-points, bands at 149 k-points, spin-polarised): 27 s on 16 vCPUs (Intel Xeon).", "Together these used 2.0 vCPU-hours."]}}